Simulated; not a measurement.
{"formula": "Ca2CoRhSn4", "space_group": "Amm2", "property": "surface energy and work function", "of": {"face": "(0 0 1)", "terminations": ["Ca, with 2 Sn at 0.91 Å and Co at 1.62 Å beneath it as cut", "Ca, with 2 Sn at 0.94 Å and Rh at 1.64 Å beneath it as cut"]}, "method": {"name": "r²SCAN on a slab", "program": "dft", "known_error": "In our r²SCAN tests on four faces of Fe and Ni, work functions were 0.25 to 1.0 eV too low, and Fe's mean surface energy matched measurement; other magnets' are untested."}, "notes": ["The slab was started in the crystal's magnetic order, and no other was tried at the face.", "The surface stress is rough: in our test on one face of a metal, it went from 0.8 to 1.9 N/m with the mesh and the thickness.", "The moments are sizes, for each element's outermost atoms, however deep those lie. Each is within a sphere whose radius is about 0.4 of its atom's shortest bond, so a change in that bond at the face changes the value by that alone.", "The cut breaks 25.2 Ca–Sn (3.47 to 3.52 Å), 6.3 Sn–Sn (3.33 Å), 3.2 Ca–Co (3.02 Å) and 3.2 Ca–Rh (3.03 Å) bonds per nm², for the two new faces together.", "The slab's two sides differ, so its energy and stress are their means, and any pair of numbers is in the order of the terminations.", "The slab is bare and stoichiometric. A learned potential (PET-OMat) chose its cut and starting positions, from which r²SCAN relaxed it, with its middle held. A reconstruction may have been missed, and no other thickness was tried.", "The values leave out spin–orbit coupling.", "The remaining notes are on the crystal's structure and ground state.", "r²SCAN puts the magnetic metals Cr, Fe and Co too low in energy beside many of their compounds, so one that has been made can seem unstable, most of all where that element is among its competing phases."], "caution": "The crystal's structure or ground state is in some doubt; see the notes after the results.", "structure": {"cell": {"a": 7.41, "b": 4.28, "c": 10.987}, "sites": [["Ca", "2a", 0, 0, 0], ["Ca", "2b", 0.5, 0, 0.1269], ["Co", "2a", 0, 0, 0.2747], ["Rh", "2b", 0.5, 0, 0.851], ["Sn", "4c", 0.1973, 0, 0.7101], ["Sn", "4c", 0.2923, 0, 0.4142]], "relaxed_in": "r²SCAN", "starting_structure": "a calculated one from the Open Quantum Materials Database", "slab": {"atoms": 32, "thickness_A": 11.0, "surface_cell": {"a": 7.41, "b": 8.56, "gamma": 90.0}}}, "values": {"mean_surface_energy_J_per_m2": 0.69, "work_function_eV": [2.92, 2.87], "mean_tensile_surface_stress_averaged_over_directions_N_per_m": 0.3, "outer_atoms_move_out_from_slab_middle_A": [{"Ca": -0.19}, {"Ca": -0.2}], "moment_within_spheres_of_topmost_atoms_μB": [{"Co": 1.33}, {"Co": 0.69}], "their_moment_within_spheres_in_the_crystal_μB": [{"Co": 0.78}, {"Co": 0.78}]}, "ground_state": {"method": "r²SCAN", "program": "dft", "energy_above_hull_meV_per_atom": 55, "magnetic_order": "antiferromagnetic"}, "notes_on_the_results": {"notes": ["The remaining notes are on the crystal's structure and ground state.", "Only some starts reach its moments, and DFT often gives such a metal moments that the real one lacks, so this one's may not be real."]}, "run_times": {"this_property": ["The learned potential PET-OMat, first guess at the structure, which DFT may not use (16 atoms): 7 s on 4 vCPUs (AMD EPYC).", "The learned potential PET-OMat, screening and relaxations of candidate slabs, 3 runs (at most 96 atoms): from 39 s (1 face) to 3.9 min (14 faces) on 16 vCPUs, summing to 5.7 min.", "r²SCAN relaxation in a fixed cell, 4 runs (spin-polarised, cell with vacuum): from 88 s (32 atoms, 25 k-points, 5 steps) to 23 min (80 atoms, 10 k-points, 8 steps) on 16 vCPUs, summing to 34 min.", "r²SCAN single point, 7 runs (spin-polarised): from 95 s (16 atoms, 672 k-points) to 15 min (80 atoms, 24 k-points, cell with vacuum) on 16 vCPUs, summing to 35 min.", "Together these used 20 vCPU-hours.", "These runs were for 4 cuts of its faces together."]}}